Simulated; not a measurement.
{"subject": "A step of wet etching: the Si–O bond of Si(OSiH₃)(OH)₂–OH, attacked in water by two HF, with 3 further water molecules", "context": "The cluster is a free molecule that stands for one site of SiO₂, with no lattice to hold it. The etchant is met in concentrated HF. Clusters and etchants are crossed systematically, so this needn't be a workable etch, and one step's rate isn't a film's etch rate.", "cluster_smiles": "O[Si:1](O)(O[SiH3])[OH:2]", "etchant_smiles": "[FH:3].F", "numbered_atoms": "1 is the centre, 2 leaves it, and 3 or an atom like it attacks. Protons on N, O, S and halogens are free to move, so the names are of the starting forms.", "total_charge": 0, "method": {"search": "A learned potential (OrbMol-v2), with a correction for the solvent that we fitted to DFT, searched at random for the complexes, intermediates and saddles, with protons passing directly or by way of the other molecules. It kept only paths on which the named etchant breaks the named bond, though a water may bind the centre too, and which leave the cluster's other bonds whole. So an attack by another of the molecules, on another bond or on a capping group may be faster. Most of that search ran on a quicker network that we taught to copy the potential, which then refined the lowest. All structures are closed shells, so no path by way of radicals, or of the solid's own electrons and holes, was searched.", "structures_and_vibrations": "B3LYP-D4 in PySCF, in a C-PCM continuum of water with SMD's radii (but at least 2 Å for metals), then converged the lowest candidates, followed each saddle downhill to both its ends by relaxations in short steps, and gave the vibrations, by differences of its forces. Its basis is def2-SVP on H to F, and def2-TZVP on heavier atoms without the main groups' f functions, with diffuse functions on N, chalcogens and halogens. Every structure, vibration and energy here is from DFT or beyond. ", "energies": "Final energies are single points by PySCF, in the def2-TZVPD basis with density fitting, in SMD's continuum of water at 25 °C, with SMD18's radii for Br and I and at least 2 Å for each metal. Elements past Kr have def2's scalar-relativistic core potentials, and there is no other relativity, no spin–orbit coupling and no counterpoise correction. The second continuum is C-PCM, with 1.2 times the van der Waals radii (1.32 Å for H, and at least 2.4 Å for metals) and no surface tensions. The values in a vacuum are on the same structures. There most ions with two or more negative charges don't bind their last electrons, which only the basis holds in. CCSD(T) is a composite estimate of its basis limit in a vacuum, with ωB97M-V's solvation energy added: Hartree–Fock in quadruple zeta, MP2's correlation extrapolated from triple and quadruple zeta (both by PySCF), and Psi4's DLPNO-CCSD(T) less its local MP2 in triple zeta, with its normal cut-offs, but for a tight one on pairs and looser ones on triples. The bases are jun-cc-pV(n+d)Z for H, B to F and Al to Cl, cc-pwCVnZ for the d block, and aug-cc-pwCVnZ less its highest diffuse shell for the heavier p block, with core potentials from Cu on. The d block's outer cores and the heavier p block's d shells are correlated, and other cores are frozen. On 14 small reactions of ours, the local approximation was 0.014 eV (0.6% of their mean size) from canonical CCSD(T) on average, and at most 0.04 eV (3%), and bound every complex a little too weakly.", "charges_and_bond_orders": "Charges, Wiberg's bond orders (both in intrinsic atomic orbitals) and frontier levels are ωB97M-V's in SMD. Atoms are numbered by their lines in that point's own structure, and angles are in degrees.", "free_energies": "A free energy adds to each method's energy the zero-point and thermal terms of a rigid rotor and harmonic oscillator, with Grimme's free-rotor entropy for soft modes, at 1 mol/L. Each state is the lowest arrangement that was found for it, with no symmetry number or entropy of conformers, so values are for one bond. Changes of conformer and of hydrogen bonds, the moves of protons away from an intermediate's centre or within the reactants' and products' complexes, and a metal's uptake of water are all taken to be fast.", "barriers_and_rates": "The barrier is the largest rise in free energy along the path, from the separate reactants, their complex, or any intermediate that is reached before that rise's top. B3LYP-D4, with estimated thermal terms, judges which minima off the path are so reached. But where such a minimum seemed deep enough to raise the barrier, and its way in lay within about 30 kJ/mol of that top, ωB97M-V at 25 °C settles it for all methods. Every method's barrier is along the path that is lowest by ωB97M-V, which needn't be its own lowest. Rates are Eyring's, with no tunnelling or recrossing. The continuum is that of pure water at 25 °C at every temperature, which is a rough stand-in for a hot or concentrated bath, and its own entropy is counted in the energy. Bringing molecules together costs a gas's entropy here, so a barrier from the separate reactants probably grows too fast with temperature, by roughly 15 kJ/mol in 100 K, and these rates give no reliable activation energy."}, "known_errors": "These calculations missed their check against measurements, in every method. On 31 measured rates of molecules in water, ωB97M-V's barriers are 13 kJ/mol (17%) off on average, which is over a hundredfold in rate. It orders 49 of 53 clearly different pairs of molecules' rates rightly, but its differences are about as far off as the measured ones are large. Against 19 etch rates of Si, Ge and their compounds, each taken as one site's barrier, it's 27 kJ/mol (30%) off, and orders only 16 of 21 clear pairs rightly, so it doesn't predict selectivities. Its 22 activation energies are 30 kJ/mol (51%) too low on average. No molecule tested an oxidation, fluoride's attack on Si, or any bond of Si or Ge but Si–O, and nothing tested HfO₂, ZrO₂, a low-k film or any III–V compound but AlN. For Si–O bonds, ωB97M-V's barriers are 13 kJ/mol (19%) too high on average for four methylsiloxanes with H₃O⁺ and OH⁻, but 30 (30%) too low against six etch rates of silica. In our own tests, three new searches in place of the one, with an earlier and less thorough way of following them up, moved 102 barriers by 4 kJ/mol (6%) on average, 13 of them by over 10, and by at most 26. Converging and vibrating the structures again in a triple-zeta basis on every atom moved 21 smaller cases' barriers by 1.2 kJ/mol (1.4%) on average, and by at most 4. The forces leave out the grid's response. Adding it, on a finer grid, moved 34 structures' free energies by 0.3 kJ/mol on average (0.4% of a typical barrier), and by at most 3.", "separate_reactants": {"about": "The zero of every level is the cluster alone at 1 mol/L, and the etchant together with its waters at 1 mol/L, each in the continuum. That leaves out the coming together of HF and HF from a dilute bath, whose free energy is +4 kJ/mol by ωB97M-V at 1 mol/L, from three waters round each.", "cluster": {"centre": "Si2", "centre's_charge": 1.97, "centre's_neighbours": [{"atoms": "Si2–O4", "group": "OH, which leaves", "length_ang": 1.633, "bond_order": 0.75, "charge": -0.91, "hydrogen_bonds_accepted": 0}, {"atoms": "Si2–O1", "group": "OH", "length_ang": 1.633, "bond_order": 0.75, "charge": -0.91, "hydrogen_bonds_accepted": 0, "angle_from_the_leaving_atom": 102}, {"atoms": "Si2–O3", "group": "OH", "length_ang": 1.638, "bond_order": 0.75, "charge": -0.92, "hydrogen_bonds_accepted": 0, "angle_from_the_leaving_atom": 113}, {"atoms": "Si2–O5", "group": "O(Si)", "length_ang": 1.618, "bond_order": 0.72, "charge": -1.03, "hydrogen_bonds_accepted": 0, "angle_from_the_leaving_atom": 112}], "highest_filled_eV": -11.136, "lowest_empty_eV": 0.59}, "etchant_with_its_waters": {"molecules": "2 HF + 3 H₂O", "highest_filled_eV": -11.835}}, "mechanism": "associative: the centre takes a new group, and the bond breaks afterwards", "lowest_path_found": [{"point": "the reactants' complex", "molecules": "Si₂H₆O₄ + HF₂⁻ + H₃O⁺ + 2 H₂O", "free_energy_at_25_C_kJ_per_mol": {"ωB97M-V": 24.6, "PBE0-D3(BJ)": 18.1, "r²SCAN-D4": 13.8, "LC-ωPBE-D3(BJ)": 25.7, "CCSD(T)": 31.4, "ωB97M-V in C-PCM": 29.5}, "energy_without_thermal_terms_by_ωB97M-V_kJ_per_mol": -41.1, "centre": "Si2", "centre's_charge": 1.95, "centre's_neighbours": [{"atoms": "Si2–O6", "group": "OH, which leaves", "length_ang": 1.628, "bond_order": 0.77, "charge": -0.94, "hydrogen_bonds_accepted": 0}, {"atoms": "Si2–O1", "group": "OH", "length_ang": 1.622, "bond_order": 0.78, "charge": -0.93, "hydrogen_bonds_accepted": 0, "angle_from_the_leaving_atom": 113}, {"atoms": "Si2–O3", "group": "OH", "length_ang": 1.662, "bond_order": 0.68, "charge": -0.87, "hydrogen_bonds_accepted": 1, "angle_from_the_leaving_atom": 111}, {"atoms": "Si2–O4", "group": "O(Si)", "length_ang": 1.614, "bond_order": 0.74, "charge": -1.02, "hydrogen_bonds_accepted": 0, "angle_from_the_leaving_atom": 108}]}, {"point": "saddle 1", "what": "Between the two ends of its descents, Si2–F7 forms and H18 moves from F7 to F8.", "unstable_mode_per_cm": "144i", "that_mode_mostly_changes": ["Si2–F7"], "free_energy_at_25_C_kJ_per_mol": {"ωB97M-V": 57.1, "PBE0-D3(BJ)": 60.9, "r²SCAN-D4": 51.8, "LC-ωPBE-D3(BJ)": 62.3, "CCSD(T)": 66.7, "ωB97M-V in C-PCM": 66.4}, "energy_without_thermal_terms_by_ωB97M-V_kJ_per_mol": -17.3, "centre": "Si2", "centre's_charge": 1.91, "centre's_neighbours": [{"atoms": "Si2–O6", "group": "OH, which leaves", "length_ang": 1.646, "bond_order": 0.75, "charge": -0.91, "hydrogen_bonds_accepted": 0}, {"atoms": "Si2–O1", "group": "OH", "length_ang": 1.673, "bond_order": 0.67, "charge": -0.86, "hydrogen_bonds_accepted": 1, "angle_from_the_leaving_atom": 117}, {"atoms": "Si2–O3", "group": "OH", "length_ang": 1.644, "bond_order": 0.75, "charge": -0.9, "hydrogen_bonds_accepted": 0, "angle_from_the_leaving_atom": 120}, {"atoms": "Si2–O4", "group": "O(Si)", "length_ang": 1.677, "bond_order": 0.62, "charge": -1.02, "hydrogen_bonds_accepted": 1, "angle_from_the_leaving_atom": 97}, {"atoms": "Si2–F7", "group": "F", "length_ang": 2.168, "bond_order": 0.23, "charge": -0.62, "hydrogen_bonds_accepted": 1, "angle_from_the_leaving_atom": 83}], "other_changing_bonds": [{"atoms": "F7–H18", "length_ang": 1.307, "bond_order": 0.28}, {"atoms": "F8–H18", "length_ang": 1.028, "bond_order": 0.53}]}, {"point": "intermediate 1", "what": "an adduct", "molecules": "Si₂H₆O₄F⁻ + HF + H₃O⁺ + 2 H₂O", "free_energy_at_25_C_kJ_per_mol": {"ωB97M-V": 40.2, "PBE0-D3(BJ)": 40.1, "r²SCAN-D4": 30.1, "LC-ωPBE-D3(BJ)": 42.8, "CCSD(T)": 47.1, "ωB97M-V in C-PCM": 45.8}, "energy_without_thermal_terms_by_ωB97M-V_kJ_per_mol": -35.0, "centre": "Si2", "centre's_charge": 1.92, "centre's_neighbours": [{"atoms": "Si2–O6", "group": "OH, which leaves", "length_ang": 1.693, "bond_order": 0.65, "charge": -0.86, "hydrogen_bonds_accepted": 1}, {"atoms": "Si2–O1", "group": "OH", "length_ang": 1.683, "bond_order": 0.68, "charge": -0.88, "hydrogen_bonds_accepted": 1, "angle_from_the_leaving_atom": 118}, {"atoms": "Si2–O3", "group": "OH", "length_ang": 1.817, "bond_order": 0.48, "charge": -0.81, "hydrogen_bonds_accepted": 1, "angle_from_the_leaving_atom": 88}, {"atoms": "Si2–O4", "group": "O(Si)", "length_ang": 1.658, "bond_order": 0.69, "charge": -1.02, "hydrogen_bonds_accepted": 0, "angle_from_the_leaving_atom": 122}, {"atoms": "Si2–F7", "group": "F", "length_ang": 1.702, "bond_order": 0.5, "charge": -0.64, "hydrogen_bonds_accepted": 0, "angle_from_the_leaving_atom": 88}]}, {"point": "saddle 2", "what": "Between the two ends of its descents, H18 moves from F7 to O1, H21 moves from O9 to F7 and H25 moves from O11 to O9.", "unstable_mode_per_cm": "503i", "that_mode_mostly_changes": ["O11–H25", "O9–H25"], "free_energy_at_25_C_kJ_per_mol": {"ωB97M-V": 44.3, "PBE0-D3(BJ)": 44.0, "r²SCAN-D4": 32.4, "LC-ωPBE-D3(BJ)": 45.6, "CCSD(T)": 52.6, "ωB97M-V in C-PCM": 53.0}, "energy_without_thermal_terms_by_ωB97M-V_kJ_per_mol": -25.4, "centre": "Si2", "centre's_charge": 1.93, "centre's_neighbours": [{"atoms": "Si2–O6", "group": "OH, which leaves", "length_ang": 1.673, "bond_order": 0.68, "charge": -0.87, "hydrogen_bonds_accepted": 1}, {"atoms": "Si2–O1", "group": "OH₂", "length_ang": 1.925, "bond_order": 0.38, "charge": -0.71, "hydrogen_bonds_accepted": 1, "angle_from_the_leaving_atom": 85}, {"atoms": "Si2–O3", "group": "OH", "length_ang": 1.658, "bond_order": 0.73, "charge": -0.91, "hydrogen_bonds_accepted": 0, "angle_from_the_leaving_atom": 120}, {"atoms": "Si2–O4", "group": "O(Si)", "length_ang": 1.65, "bond_order": 0.69, "charge": -1.03, "hydrogen_bonds_accepted": 0, "angle_from_the_leaving_atom": 120}, {"atoms": "Si2–F8", "group": "F", "length_ang": 1.692, "bond_order": 0.52, "charge": -0.63, "hydrogen_bonds_accepted": 0, "angle_from_the_leaving_atom": 93}], "other_changing_bonds": [{"atoms": "O1–H18", "length_ang": 1.069, "bond_order": 0.58}, {"atoms": "F7–H18", "length_ang": 1.339, "bond_order": 0.25}, {"atoms": "F7–H21", "length_ang": 1.41, "bond_order": 0.21}, {"atoms": "O9–H21", "length_ang": 1.042, "bond_order": 0.62}, {"atoms": "O9–H25", "length_ang": 1.171, "bond_order": 0.46}, {"atoms": "O11–H25", "length_ang": 1.252, "bond_order": 0.38}]}, {"point": "intermediate 2", "what": "an adduct", "molecules": "Si₂H₇O₄F + HF + 3 H₂O", "free_energy_at_25_C_kJ_per_mol": {"ωB97M-V": 17.6, "PBE0-D3(BJ)": 22.7, "r²SCAN-D4": 15.2, "LC-ωPBE-D3(BJ)": 22.5, "CCSD(T)": 21.0, "ωB97M-V in C-PCM": 20.5}, "energy_without_thermal_terms_by_ωB97M-V_kJ_per_mol": -55.5, "note": "It's the same molecule as intermediate 3, but for its conformer and any protons away from the centre, with a like group named as the one that leaves. So no saddle need be crossed between them.", "centre": "Si2", "centre's_charge": 1.93, "centre's_neighbours": [{"atoms": "Si2–O6", "group": "OH, which leaves", "length_ang": 1.677, "bond_order": 0.68, "charge": -0.88, "hydrogen_bonds_accepted": 1}, {"atoms": "Si2–O1", "group": "OH₂", "length_ang": 1.868, "bond_order": 0.41, "charge": -0.71, "hydrogen_bonds_accepted": 0, "angle_from_the_leaving_atom": 88}, {"atoms": "Si2–O3", "group": "OH", "length_ang": 1.66, "bond_order": 0.73, "charge": -0.92, "hydrogen_bonds_accepted": 0, "angle_from_the_leaving_atom": 120}, {"atoms": "Si2–O4", "group": "O(Si)", "length_ang": 1.653, "bond_order": 0.68, "charge": -1.03, "hydrogen_bonds_accepted": 0, "angle_from_the_leaving_atom": 118}, {"atoms": "Si2–F7", "group": "F", "length_ang": 1.71, "bond_order": 0.51, "charge": -0.64, "hydrogen_bonds_accepted": 0, "angle_from_the_leaving_atom": 92}]}, {"point": "intermediate 3", "what": "an adduct", "molecules": "Si₂H₇O₄F + HF + 3 H₂O", "free_energy_at_25_C_kJ_per_mol": {"ωB97M-V": 22.6, "PBE0-D3(BJ)": 28.2, "r²SCAN-D4": 21.3, "LC-ωPBE-D3(BJ)": 28.8, "CCSD(T)": 24.5, "ωB97M-V in C-PCM": 24.6}, "energy_without_thermal_terms_by_ωB97M-V_kJ_per_mol": -54.0, "note": "It's the same molecule as intermediate 2, but for its conformer and any protons away from the centre, with a like group named as the one that leaves. So no saddle need be crossed between them.", "centre": "Si2", "centre's_charge": 1.93, "centre's_neighbours": [{"atoms": "Si2–O6", "group": "OH₂, which leaves", "length_ang": 1.855, "bond_order": 0.42, "charge": -0.72, "hydrogen_bonds_accepted": 0}, {"atoms": "Si2–O1", "group": "OH", "length_ang": 1.681, "bond_order": 0.67, "charge": -0.87, "hydrogen_bonds_accepted": 1, "angle_from_the_leaving_atom": 88}, {"atoms": "Si2–O3", "group": "OH", "length_ang": 1.661, "bond_order": 0.73, "charge": -0.92, "hydrogen_bonds_accepted": 0, "angle_from_the_leaving_atom": 86}, {"atoms": "Si2–O4", "group": "O(Si)", "length_ang": 1.654, "bond_order": 0.68, "charge": -1.03, "hydrogen_bonds_accepted": 0, "angle_from_the_leaving_atom": 87}, {"atoms": "Si2–F7", "group": "F", "length_ang": 1.713, "bond_order": 0.5, "charge": -0.64, "hydrogen_bonds_accepted": 0, "angle_from_the_leaving_atom": 179}]}, {"point": "saddle 3", "what": "Between the two ends of its descents, Si2–O6 breaks and H20 moves from O9 to F7.", "unstable_mode_per_cm": "157i", "that_mode_mostly_changes": ["Si2–O6"], "free_energy_at_25_C_kJ_per_mol": {"ωB97M-V": 29.8, "PBE0-D3(BJ)": 36.9, "r²SCAN-D4": 29.7, "LC-ωPBE-D3(BJ)": 38.4, "CCSD(T)": 32.1, "ωB97M-V in C-PCM": 30.3}, "energy_without_thermal_terms_by_ωB97M-V_kJ_per_mol": -38.4, "centre": "Si2", "centre's_charge": 1.96, "centre's_neighbours": [{"atoms": "Si2–O6", "group": "OH₂, which leaves", "length_ang": 2.283, "bond_order": 0.21, "charge": -0.75, "hydrogen_bonds_accepted": 0}, {"atoms": "Si2–O1", "group": "OH", "length_ang": 1.654, "bond_order": 0.71, "charge": -0.87, "hydrogen_bonds_accepted": 1, "angle_from_the_leaving_atom": 82}, {"atoms": "Si2–O3", "group": "OH", "length_ang": 1.638, "bond_order": 0.76, "charge": -0.91, "hydrogen_bonds_accepted": 0, "angle_from_the_leaving_atom": 82}, {"atoms": "Si2–O4", "group": "O(Si)", "length_ang": 1.624, "bond_order": 0.72, "charge": -1.02, "hydrogen_bonds_accepted": 0, "angle_from_the_leaving_atom": 83}, {"atoms": "Si2–F8", "group": "F", "length_ang": 1.646, "bond_order": 0.57, "charge": -0.62, "hydrogen_bonds_accepted": 0, "angle_from_the_leaving_atom": 177}], "other_changing_bonds": [{"atoms": "F7–H20", "length_ang": 1.06, "bond_order": 0.49}, {"atoms": "O9–H20", "length_ang": 1.318, "bond_order": 0.33}]}, {"point": "the products' complex", "molecules": "Si₂H₅O₃F + HF + 4 H₂O", "free_energy_at_25_C_kJ_per_mol": {"ωB97M-V": -2.0, "PBE0-D3(BJ)": -4.9, "r²SCAN-D4": -6.0, "LC-ωPBE-D3(BJ)": 0.8, "CCSD(T)": -2.9, "ωB97M-V in C-PCM": -0.1}, "energy_without_thermal_terms_by_ωB97M-V_kJ_per_mol": -62.9, "centre": "Si2", "centre's_charge": 2.0, "centre's_neighbours": [{"atoms": "Si2–O6", "group": "OH₂, which leaves", "length_ang": 3.654, "bond_order": 0, "charge": -0.77, "hydrogen_bonds_accepted": 1}, {"atoms": "Si2–O1", "group": "OH", "length_ang": 1.628, "bond_order": 0.75, "charge": -0.91, "hydrogen_bonds_accepted": 1}, {"atoms": "Si2–O3", "group": "OH", "length_ang": 1.608, "bond_order": 0.81, "charge": -0.94, "hydrogen_bonds_accepted": 0}, {"atoms": "Si2–O4", "group": "O(Si)", "length_ang": 1.615, "bond_order": 0.73, "charge": -1.02, "hydrogen_bonds_accepted": 0}, {"atoms": "Si2–F8", "group": "F", "length_ang": 1.609, "bond_order": 0.62, "charge": -0.59, "hydrogen_bonds_accepted": 0}], "imaginary_modes_counted_as_real_per_cm": ["4i"]}], "barrier": {"at_25_C_kJ_per_mol": {"ωB97M-V": 57.1, "PBE0-D3(BJ)": 60.9, "r²SCAN-D4": 51.8, "LC-ωPBE-D3(BJ)": 62.3, "CCSD(T)": 66.7, "ωB97M-V in C-PCM": 66.4}, "range_over_the_methods_kJ_per_mol": 14.9, "that_range_as_percent_of_ωB97M-V's_barrier": 26, "by_ωB97M-V_it_runs": "from the separate reactants to saddle 1", "its_parts_by_ωB97M-V_kJ_per_mol": {"energy_in_a_vacuum": -29.1, "the_continuum": 11.8, "zero_point_energy": 15.4, "thermal_enthalpy": -3.6, "minus_T_times_entropy": 62.6}, "the_same_rise_by_the_structures'_B3LYP-D4_kJ_per_mol": 62.1}, "rates": [{"celsius": 25, "barrier_by_ωB97M-V_kJ_per_mol": 57.1, "log10_of_the_rate_per_second_with_1_mol_per_L_of_etchant_with_its_parts_together": {"ωB97M-V": 2.8, "PBE0-D3(BJ)": 2.1, "r²SCAN-D4": 3.7, "LC-ωPBE-D3(BJ)": 1.9, "CCSD(T)": 1.1, "ωB97M-V in C-PCM": 1.2}}, {"celsius": 80, "barrier_by_ωB97M-V_kJ_per_mol": 68.8, "log10_of_the_rate_per_second_with_1_mol_per_L_of_etchant_with_its_parts_together": {"ωB97M-V": 2.7, "PBE0-D3(BJ)": 2.1, "r²SCAN-D4": 3.5, "LC-ωPBE-D3(BJ)": 1.9, "CCSD(T)": 1.3, "ωB97M-V in C-PCM": 1.3}}], "another_path": {"mechanism": "associative: the centre takes a new group, and the bond breaks afterwards", "points": ["the reactants' complex", {"point": "saddle 4", "what": "Between the two ends of its descents, Si2–F7 forms and H24 moves from O11 to O1.", "unstable_mode_per_cm": "161i", "that_mode_mostly_changes": ["Si2–F7"], "free_energy_at_25_C_kJ_per_mol": {"ωB97M-V": 63.5, "PBE0-D3(BJ)": 67.2, "r²SCAN-D4": 59.4, "LC-ωPBE-D3(BJ)": 66.6, "CCSD(T)": 72.5, "ωB97M-V in C-PCM": 71.0}, "energy_without_thermal_terms_by_ωB97M-V_kJ_per_mol": 3.3, "centre": "Si2", "centre's_charge": 1.92, "centre's_neighbours": [{"atoms": "Si2–O6", "group": "OH, which leaves", "length_ang": 1.656, "bond_order": 0.71, "charge": -0.88, "hydrogen_bonds_accepted": 1}, {"atoms": "Si2–O1", "group": "OH", "length_ang": 1.688, "bond_order": 0.62, "charge": -0.85, "hydrogen_bonds_accepted": 1, "angle_from_the_leaving_atom": 96}, {"atoms": "Si2–O3", "group": "OH", "length_ang": 1.648, "bond_order": 0.74, "charge": -0.91, "hydrogen_bonds_accepted": 0, "angle_from_the_leaving_atom": 119}, {"atoms": "Si2–O4", "group": "O(Si)", "length_ang": 1.634, "bond_order": 0.71, "charge": -1.02, "hydrogen_bonds_accepted": 0, "angle_from_the_leaving_atom": 118}, {"atoms": "Si2–F7", "group": "F", "length_ang": 2.199, "bond_order": 0.21, "charge": -0.63, "hydrogen_bonds_accepted": 1, "angle_from_the_leaving_atom": 81}], "other_changing_bonds": [{"atoms": "O1–H24", "length_ang": 1.381, "bond_order": 0.27}, {"atoms": "O11–H24", "length_ang": 1.082, "bond_order": 0.56}]}, "intermediate 2", "intermediate 3", "saddle 3", "the products' complex"], "barrier_at_25_C_kJ_per_mol": {"ωB97M-V": 63.5, "PBE0-D3(BJ)": 67.2, "r²SCAN-D4": 59.4, "LC-ωPBE-D3(BJ)": 66.6, "CCSD(T)": 72.5, "ωB97M-V in C-PCM": 71.0}}, "net_reaction": {"about": "That bond's reaction with the neutral reagent, between separate molecules in the continuum with no explicit water, each at 1 mol/L but for water, which is pure. Against eight measured equilibria, ωB97M-V's net reactions are 28 kJ/mol (109%) too favourable for the four in which HF replaces a borate's OH, and 6 (47%) off on average for the rest. Against the NBS tables (Wagman et al., J. Phys. Chem. Ref. Data 11, Suppl. 2, 1982), ωB97M-V in SMD hydrates a lone HF 14 kJ/mol (43%) too weakly, and a water 4 kJ/mol (16%) too strongly, which by itself makes the side with HF too high.", "smiles": "F + O[Si](O)(O)O[SiH3] >> O + O[Si](O)(F)O[SiH3]", "free_energy_at_25_C_kJ_per_mol": {"ωB97M-V": -33.0, "PBE0-D3(BJ)": -31.6, "r²SCAN-D4": -34.9, "LC-ωPBE-D3(BJ)": -31.8, "CCSD(T)": -34.0, "ωB97M-V in C-PCM": -30.7}, "energy_without_thermal_terms_by_ωB97M-V_kJ_per_mol": -41.0}, "other_saddles_or_held_points": {"about": "These are the structures' own B3LYP-D4 energies, with no thermal terms, above the reactants' complex. None is on the paths above.", "list": [{"between": ["the reactants' complex", "intermediate 3"], "is_a_saddle": true, "energy_kJ_per_mol": 53.6, "changing_bonds_ang": ["Si–F 2.20", "O–H 1.47", "F–H 1.00", "F–H 1.32", "O–H 1.48", "O–H 1.08", "O–H 1.05"]}]}, "starts_in_the_search": 8637, "series": ["Si–OH, with OH or OSiH₃ on the centre, in which what changes is the number of OSiH₃ groups on the centre", "Si(OSiH₃)(OH)₂–OH with each etchant"], "structures_ang": {"the separate cluster": ["O -1.291 1.929 0.038", "Si -0.788 0.436 0.470", "O 0.247 0.451 1.739", "O -2.203 -0.311 0.795", "O 0.019 -0.307 -0.720", "Si 1.414 -0.958 -1.309", "H -0.630 2.605 -0.171", "H -0.037 0.858 2.571", "H -2.192 -1.245 1.052", "H 2.207 0.100 -1.977", "H 2.203 -1.549 -0.201", "H 1.050 -2.008 -2.287"], "the reactants' complex": ["O 1.113 0.040 1.175", "Si -0.412 -0.512 1.216", "O -0.475 -1.745 0.103", "O -0.741 -1.136 2.668", "Si -1.350 -0.984 4.192", "O -1.523 0.632 0.892", "F -1.312 0.541 -3.064", "F -1.058 2.018 -1.335", "O 1.555 1.903 -0.739", "O 2.501 -0.157 -2.223", "O 0.268 -1.316 -2.385", "H 1.343 0.757 0.530", "H -1.265 -2.309 0.089", "H -0.302 -0.438 5.087", "H -2.520 -0.074 4.178", "H -1.759 -2.328 4.656", "H -1.415 1.175 0.073", "H -1.204 1.279 -2.233", "H 0.629 2.109 -1.010", "H 1.212 -0.862 -2.349", "H 1.984 2.750 -0.546", "H 2.840 0.117 -3.090", "H 2.267 0.679 -1.744", "H 0.004 -1.532 -1.435", "H -0.383 -0.607 -2.705"], "saddle 1": ["O 0.199 -0.876 -1.094", "Si -1.177 -0.312 -0.328", "O -2.625 -0.723 -0.988", "O -1.075 1.272 -0.868", "Si -1.890 2.191 -1.969", "O -1.061 0.023 1.280", "F -1.235 -2.364 0.370", "F 0.536 -3.108 1.699", "O 2.383 0.186 -0.102", "O 2.418 -1.158 2.058", "O 1.243 2.465 0.209", "H 0.313 -1.838 -1.047", "H -2.911 -1.634 -0.822", "H -1.921 1.524 -3.294", "H -1.166 3.479 -2.080", "H -3.280 2.445 -1.518", "H 3.265 -1.595 2.238", "H -0.250 -2.797 1.114", "H -1.097 -0.742 1.872", "H 1.615 -0.253 -0.592", "H 2.451 -0.334 0.793", "H 0.357 2.172 -0.108", "H 1.763 -1.884 1.947", "H 2.037 1.134 0.098", "H 1.110 2.729 1.133"], "intermediate 1": ["O 0.917 -0.691 1.026", "Si 0.758 0.715 0.114", "O 1.333 -0.116 -1.397", "O 2.033 1.770 0.000", "Si 2.576 3.043 0.894", "O -0.720 0.997 -0.663", "F 0.130 1.493 1.490", "F 0.292 -2.034 -2.282", "O -1.414 -1.503 2.212", "O -2.639 -0.597 0.155", "O -2.246 -2.415 -1.572", "H 1.284 -1.447 0.546", "H -1.579 -1.018 3.035", "H 1.585 4.147 0.914", "H 3.821 3.523 0.248", "H 2.881 2.632 2.286", "H -0.710 0.809 -1.614", "H 2.292 -0.119 -1.537", "H 0.791 -1.147 -1.872", "H -2.251 -0.975 1.034", "H -0.508 -1.230 1.916", "H -1.978 0.114 -0.135", "H -2.537 -1.349 -0.556", "H -1.314 -2.280 -1.877", "H -2.798 -2.321 -2.365"], "saddle 2": ["O 1.137 0.004 0.086", "Si 0.010 -1.209 1.068", "O 1.127 -1.299 2.290", "O 0.164 -2.215 -0.231", "Si -0.417 -3.695 -0.665", "O -1.099 0.043 1.035", "F 1.710 2.152 1.011", "F -1.047 -2.234 1.902", "O -0.012 3.686 0.192", "O 0.037 0.745 -2.496", "O -1.516 2.022 -0.717", "H 1.958 -0.407 -0.232", "H 1.935 -0.778 2.188", "H 0.157 -4.014 -1.993", "H -1.897 -3.674 -0.763", "H -0.005 -4.736 0.308", "H -1.429 1.281 -0.055", "H 1.397 0.952 0.507", "H 0.527 0.416 -1.715", "H -0.429 4.158 0.932", "H 0.746 3.089 0.586", "H 0.677 1.285 -2.985", "H -1.917 -0.155 1.515", "H -1.036 1.663 -1.514", "H -0.778 2.922 -0.254"], "intermediate 2": ["O 0.959 0.513 0.418", "Si 0.460 -1.271 0.657", "O 2.071 -1.554 0.946", "O -0.554 -0.734 1.847", "Si -1.706 -1.396 2.819", "O -0.117 -1.267 -0.917", "F 0.031 -2.911 0.885", "F 0.712 1.737 -3.441", "O 2.563 1.108 -1.551", "O -1.113 0.895 -2.159", "O -1.060 2.286 0.230", "H -1.787 2.183 0.866", "H 2.283 -2.487 1.094", "H -2.308 -0.287 3.596", "H -1.112 -2.380 3.757", "H -2.763 -2.059 2.017", "H -0.775 0.055 -1.746", "H -1.231 1.497 -1.387", "H -0.497 -2.111 -1.205", "H 3.077 0.339 -1.842", "H 1.983 1.336 -2.312", "H -0.110 1.376 -2.888", "H 1.590 0.726 -0.346", "H -0.817 3.226 0.263", "H 0.222 1.180 0.399"], "intermediate 3": ["O 0.330 1.330 0.509", "Si -1.205 0.655 0.608", "O -1.821 0.206 2.085", "O -1.958 0.249 -0.807", "Si -2.952 1.010 -1.877", "O -0.415 -1.023 0.569", "F -1.943 2.200 0.671", "F 3.640 -0.939 1.056", "O 2.475 0.296 -0.675", "O 0.806 -1.701 -1.658", "O 1.332 -1.550 2.442", "H 0.336 2.299 0.527", "H -2.331 0.902 2.524", "H -2.314 2.233 -2.422", "H -3.205 0.060 -2.985", "H -4.244 1.372 -1.243", "H 1.692 0.748 -0.245", "H 0.247 -1.243 1.300", "H 3.191 -0.404 0.322", "H 2.998 0.988 -1.111", "H 1.321 -2.478 2.726", "H 1.501 -1.012 -1.581", "H -0.008 -1.305 -0.308", "H 0.312 -1.479 -2.464", "H 2.215 -1.413 2.038"], "saddle 3": ["O 0.823 -1.019 1.189", "Si 1.068 0.567 1.591", "O 2.241 1.426 0.838", "O -0.223 1.358 2.178", "Si -1.134 2.726 2.062", "O 0.011 0.894 -0.406", "F -2.526 -0.167 -0.458", "F 1.902 0.316 2.987", "O -1.336 -2.174 -0.008", "O -0.225 -2.859 -2.358", "O 1.308 -0.534 -2.370", "H 0.328 -2.051 -2.474", "H 2.024 1.808 -0.024", "H -1.529 3.127 3.432", "H -2.347 2.455 1.256", "H -0.345 3.810 1.428", "H -0.929 0.613 -0.427", "H -0.545 -1.811 0.463", "H -0.841 -2.855 -3.106", "H -2.043 -1.091 -0.265", "H -0.979 -2.494 -0.883", "H 1.231 -1.653 1.800", "H 0.446 0.399 -1.141", "H 2.217 -0.723 -2.087", "H 1.402 -0.068 -3.216"], "the products' complex": ["O -0.186 -0.669 1.700", "Si 0.365 0.854 1.871", "O -0.852 1.878 2.111", "O 1.324 1.270 0.639", "Si 1.746 1.106 -0.949", "O -1.964 2.936 -0.025", "F -2.741 0.780 -1.445", "F 1.272 0.918 3.199", "O -1.931 -1.200 -0.405", "O 1.517 -2.483 0.692", "O 0.060 -2.462 -1.693", "H 2.434 -2.165 0.636", "H -1.287 2.302 1.310", "H 0.527 0.957 -1.777", "H 2.608 -0.089 -1.106", "H 2.488 2.322 -1.346", "H -2.246 2.183 -0.594", "H -1.445 -0.971 0.421", "H 1.572 -3.339 1.146", "H -2.368 -0.097 -0.988", "H -1.240 -1.650 -0.969", "H 0.459 -1.369 1.406", "H -1.300 3.413 -0.548", "H 0.513 -1.919 -2.357", "H 0.677 -2.504 -0.928"], "saddle 4": ["O 0.206 1.330 -0.217", "Si 0.054 -0.292 0.228", "O 1.644 -0.633 0.493", "O -0.895 -0.136 1.549", "Si -1.540 -1.088 2.733", "O -0.655 -0.796 -1.182", "F -0.168 -2.430 0.690", "F 0.813 -4.384 -0.195", "O -0.252 0.266 -3.662", "O 0.736 3.104 1.715", "O 0.848 2.176 -2.436", "H 0.399 1.980 0.512", "H 1.811 -1.542 0.782", "H -2.561 -2.017 2.198", "H -0.496 -1.833 3.473", "H -2.205 -0.154 3.676", "H -0.495 -0.199 -2.821", "H 0.397 -3.549 0.180", "H -0.847 -1.747 -1.189", "H -1.092 0.505 -4.085", "H 1.815 2.147 -2.551", "H 1.460 2.798 2.285", "H -0.017 3.214 2.318", "H 0.611 1.829 -1.439", "H 0.429 1.450 -3.056"]}, "run_times": ["search by a learned potential (OrbMol-v2) plus a model of solvation (25 atoms): 749 s on 32 vCPUs (AMD EPYC).", "convergence of saddles, with the descents to their ends, by B3LYP-D4 in C-PCM water, in PySCF, 6 runs (25 atoms): 353 to 1,200 s each on 8 vCPUs (AMD EPYC, Intel Xeon).", "relaxation of the lowest candidates by B3LYP-D4 in C-PCM water, in PySCF, 7 runs (25 atoms): 76 to 519 s each on 8 vCPUs (AMD EPYC, Intel Xeon).", "vibrations by B3LYP-D4 in C-PCM water, in PySCF, 10 runs (25 atoms): 508 to 1,372 s each on 16 vCPUs (AMD EPYC, Intel Xeon).", "def2-TZVPD single points in PySCF, in four functionals in SMD water, and in ωB97M-V also in C-PCM and a vacuum, 18 runs (2 to 25 atoms): 11 to 987 s each on 4 vCPUs (AMD EPYC, Intel Xeon).", "search by a learned potential (OrbMol-v2) plus a model of solvation, 4 runs (11 to 13 atoms): 74 to 165 s each on 16 vCPUs (AMD EPYC).", "relaxation of the lowest candidates by B3LYP-D4 in C-PCM water, in PySCF, 6 runs (2 to 13 atoms): 12 to 236 s each on 4 vCPUs (AMD EPYC).", "vibrations by B3LYP-D4 in C-PCM water, in PySCF, 6 runs (2 to 13 atoms): 7 to 245 s each on 4 vCPUs (AMD EPYC).", "search by a learned potential (OrbMol-v2) plus a model of solvation, 2 runs (2 to 3 atoms): 10 to 11 s each on 4 vCPUs (AMD EPYC)."]}